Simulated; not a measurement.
{"material": "amorphous Zn₄₀Sn₂₃Al₂₁In₁₆ oxide", "family": "amorphous oxide semiconductors", "design": {"base": "Zn", "second": "Al", "second_percent": 21, "third": "Sn", "third_percent": 23, "fourth": "In", "fourth_percent": 16}, "nominal_atomic_percent": {"Al": 8.7, "In": 6.63, "O": 58.59, "Sn": 9.52, "Zn": 16.56}, "method": "The learned potential PET-MAD-S 1.6 cooled 6 melts of about 102 atoms (starting temperature 3200 to 4000 K) at 71 to 88 K/ps, with its pressure corrected to DFT's, to 45% of their starting temperature, and then to 300 K in a few ps. r²SCAN+rVV10 then relaxed each glass's atoms and volume at 0 K. Springs kept the hot anions from pairing. So fast a quench leaves more disorder than a real glass has, and the composition may really crystallise or unmix. VASP then calculated the cells in r²SCAN+rVV10 at one k-point, without spin. A cell counts as relaxed if no force is over 0.15 eV/Å. A learned potential proposes how the ions follow a strain or a field, and directions in which it slides are pinned. That can leave one cell's modulus a fifth too high. The moduli are Voigt's averages, an upper bound. Neighbours are counted within 1.32 times the cation's usual distance to its three nearest anions, and their means are over the cations. The mean bond length averages each kind of bond's median. The formation energy is from the elements' crystals and molecules, whose runs had their own cutoff and k-meshes, with no correction. The electrons' responses are plain r²SCAN's. ε∞ is from our DFT code, by perturbation theory on a 3×3×3 mesh, with the cells as VASP had relaxed them. The ions' part of κ is VASP's, with Born charges from a finite field at one k-point. The spectrum is VASP's, of independent electrons on a 3×3×3 mesh, with the empty bands raised by HSE06's shift. Tauc's line is fitted where α is 30,000 to 200,000 per cm, and no gap is given where it ends well below the cells' lowest transitions. The index is at 633 nm, from our DFT code's ε∞, with that spectrum's dispersion.", "check_against_measurements": {"summary": "Against measurements on dense films and bulk glasses of oxides and oxynitrides, this method's mean error, and its root-mean-square error in a change, were: density 1% low and 5% (45 cases); Young's modulus 18% low and 21% (29 cases); index 1% high and 3% (34 cases); dielectric constant κ 3% low and 37% (76 cases); Tauc gap 13% low and 23% (31 cases, and 1 with no value). Over amorphous materials of all sorts, they were 1% high and 2% for 50 bond lengths, and 1% high and 13% for 53 coordination numbers. No formation energy or thermal conductivity was compared. Those cases had ε∞ from VASP's finite field at one k-point, so the index and κ with our DFT code's ε∞ haven't been compared with measurements.", "properties": {"density": {"bar": "met", "least_change_taken_as_resolved": "12%"}, "Young's modulus": {"bar": "missed, with an error in a change of 21% (23% among films), against a bar of 11% and 64% for predicting no change", "least_change_taken_as_resolved": "26%"}, "refractive index": {"bar": "missed, with an error in a change of 4.1% among films, against a bar of 3.5% and 19% for predicting no change", "least_change_taken_as_resolved": "7%"}, "dielectric constant κ": {"bar": "missed, with an error in a change of 37% (45% among films), against a bar of 15% and 90% for predicting no change", "least_change_taken_as_resolved": "57%"}, "mean bond length": {"bar": "missed, with an error in a change of 2.7% among films, against a bar of 2% and 22% for predicting no change", "least_change_taken_as_resolved": "4%"}, "mean coordination number": {"bar": "missed, with an error in a change of 13% (15% among films), against a bar of 10% and 69% for predicting no change", "least_change_taken_as_resolved": "17%"}}}, "density_g_per_cm3": {"mean": 5.695, "standard_error": 0.009, "cells": 6}, "youngs_modulus_gpa": {"mean": 117.465, "standard_error": 3.087, "cells": 6}, "refractive_index": {"mean": 2.023, "standard_error": 0.006, "cells": 4}, "static_dielectric_constant": {"mean": 13.335, "standard_error": 0.311, "cells": 4}, "mean_coordination": {"mean": 5.004, "standard_error": 0.029, "cells": 6}, "mean_bond_length_angstrom": {"mean": 2.012, "standard_error": 0.003, "cells": 6}, "formation_energy_ev_per_atom": {"mean": -2.012, "standard_error": 0.005, "cells": 6}, "reuss_lower_bound_on_youngs_modulus_gpa": 107.96, "neighbours": {"Al": {"O": {"number": 4.66, "median_distance_angstrom": 1.812}}, "In": {"O": {"number": 5.683, "median_distance_angstrom": 2.158}}, "O": {"Al": {"number": 0.69, "median_distance_angstrom": 1.812}, "In": {"number": 0.651, "median_distance_angstrom": 2.158}, "Sn": {"number": 0.939, "median_distance_angstrom": 2.06}, "Zn": {"number": 1.257, "median_distance_angstrom": 2.009}}, "Sn": {"O": {"number": 5.793, "median_distance_angstrom": 2.06}}, "Zn": {"O": {"number": 4.455, "median_distance_angstrom": 2.009}}}, "notes_on_the_results": {"remarks": ["HSE06's highest filled and lowest empty levels at Γ, which may be a defect's, lie 2.89, 2.36, 2.80, 2.79 eV apart in the cells. It puts the six levels on each side of the gap 1.20 eV further apart, on average, than r²SCAN does.", "No Tauc gap is given, since the fitted line ends below the cells' lowest transitions.", "The cells' own indices are 2.022, 2.037, 2.010, 2.022, and those cells' mean density is 5.687 g/cm³."]}, "run_times": ["r²SCAN response to a field in our DFT code, 4 runs (97 to 104 atoms): 27 to 31 s each on one H100."]}